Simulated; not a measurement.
{"formula": "LuBiO2", "space_group": "R-3m", "property": "surface energy and work function", "of": {"face": "(1 0 -1 1)", "termination": "half a plane of Bi, with O at 0.34 Å beneath it as cut"}, "method": {"name": "r²SCAN on a slab", "program": "dft", "known_error": "In our r²SCAN tests, work functions were 0.2 eV too low on average and up to 0.7 (37 faces of 16 crystals), and five elements' mean surface energies within 21% of measurement; compounds' are untested."}, "notes": ["The surface stress is rough: in our test on one face of a metal, it went from 0.8 to 1.9 N/m with the mesh and the thickness.", "The cut leaves half of one plane on each side, and a face that ends in a whole plane can have very different values.", "The cut breaks 8.4 Lu–O (2.24 Å) and 4.2 Bi–O (2.39 Å) bonds per nm², for the two new faces together.", "The slab is bare and stoichiometric. A learned potential (PET-OMat) chose its cut and starting positions, from which r²SCAN relaxed it. A reconstruction may have been missed, and no other thickness was tried.", "The values leave out spin–orbit coupling."], "values": {"surface_energy_J_per_m2": 1.05, "work_function_eV": 4.05, "tensile_surface_stress_averaged_over_directions_N_per_m": 0.6, "outer_atoms_move_out_from_slab_middle_A": {"Bi": -0.2}}, "structure": {"cell": {"a": 3.426, "c": 20.675}, "sites": [["Lu", "3a", 0, 0, 0], ["Bi", "3b", 0, 0, 0.5], ["O", "6c", 0, 0, 0.3846]], "relaxed_in": "r²SCAN", "starting_structure": "a calculated one from the Alexandria database", "slab": {"atoms": 40, "thickness_A": 14.7, "surface_cell": {"a": 6.85, "b": 7.17, "gamma": 103.8}}}, "ground_state": {"method": "r²SCAN", "program": "dft", "energy_above_hull_meV_per_atom": 114, "magnetic_order": "none"}, "run_times": {"this_property": ["The learned potential PET-OMat, first guess at the structure, which DFT may not use (4 atoms): 13 s on 4 vCPUs (AMD EPYC).", "The learned potential PET-OMat, screening and relaxations of candidate slabs, 3 runs (at most 112 atoms): from 27 s (1 face) to 3.7 min (12 faces) on 16 vCPUs, summing to 4.8 min.", "r²SCAN relaxation in a fixed cell, 2 runs (cell with vacuum): 41 s (8 atoms, 121 k-points, 5 steps) and 3.0 min (20 atoms, 66 k-points, 7 steps) on 4 vCPUs (Intel Xeon).", "r²SCAN relaxation in a fixed cell (40 atoms, 36 k-points, cell with vacuum, 6 steps): 2.2 min on 16 vCPUs (Intel Xeon).", "r²SCAN single point, 4 runs: from 38 s (8 atoms, 256 k-points, cell with vacuum) to 1.8 min (20 atoms, 128 k-points, cell with vacuum) on 4 vCPUs, summing to 4.2 min.", "r²SCAN single point, 2 runs: 33 s (8 atoms, 1,472 k-points) and 2.2 min (40 atoms, 64 k-points, cell with vacuum) on 16 vCPUs (Intel Xeon).", "Together these used 3.2 vCPU-hours.", "These runs were for 3 cuts of its faces together."]}}